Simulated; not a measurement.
{"formula": "C15H18O4S", "space_group": "P-1", "property": "orbital make-up of the electronic states", "method": {"name": "r²SCAN+rVV10, with Löwdin's projections of the states", "program": "our DFT code", "known_error": "In our tests on 61 crystals, our DFT code and VASP agreed within 0.05 eV on a centre and 1 point on a share nine times in ten, but another choice of orbitals often changes a share by 10 to 60% of itself, and typically moves a centre by 0.1 eV, or by 0.3 for an early metal's d and 0.7 for a metal's p."}, "notes": ["Our DFT code projects the states on free atoms' orbitals, made orthogonal by Löwdin's method, and our own script averages over energy, so counts and shares are approximate.", "A shell's centre is the mean energy of the middle 80% of its filled states, over all its element's atoms, and its marks are the means around their 10% and 90% points. Its count includes its share of the bonds, so a formally empty shell has one too.", "Energies are from the valence-band top, and states are counted down to −12 eV. A shell may have gaps between its marks, so its centre is a mean and needn't be a level. Weight in a distant band can pull a mark far out, and the centre too.", "The shares of the highest filled and the lowest empty state are means over any states that are degenerate with them. Those within 0.3 eV can differ, since a flatter band nearby can outweigh that state.", "The rest of the states lies in shells that aren't named, such as most elements' outer s, or in no orbital, as between the atoms.", "The remaining notes are on the crystal's structure and ground state.", "In a crystal of molecules, the gap in r²SCAN+rVV10 was typically 35 to 45% narrower than by G₀W₀ in our tests."], "caution": "Some of these results are doubtful; see the notes after them.", "values": {"filled_shells": {"C 2p": {"electrons_per_atom": 2.9, "centre_eV": -4.25, "lower_mark_eV": -8.7, "upper_mark_eV": -0.7}, "H 1s": {"electrons_per_atom": 0.7, "centre_eV": -4.97, "lower_mark_eV": -9.7, "upper_mark_eV": -1.6}, "O 2p": {"electrons_per_atom": 4.6, "centre_eV": -3.08, "lower_mark_eV": -7.3, "upper_mark_eV": -0.5}, "S 3p": {"electrons_per_atom": 1.8, "centre_eV": -6.63, "lower_mark_eV": -10.3, "upper_mark_eV": -3.7}}, "shares_within_0.3_eV_of_the_valence_band_top_percent": {"C 2p": 57, "O 2p": 33, "H 1s": 7, "S 3p": 1, "the rest": 3}, "shares_within_0.3_eV_of_the_conduction_band_bottom_percent": {"C 2p": 82, "S 3p": 5, "O 2p": 3, "H 1s": 1, "the rest": 9}, "shares_of_the_highest_filled_state_percent": {"C 2p": 78, "O 2p": 14, "H 1s": 6, "S 3p": 1, "the rest": 2}, "shares_of_the_lowest_empty_state_percent": {"C 2p": 83, "S 3p": 5, "O 2p": 3, "H 1s": 1, "the rest": 9}}, "structure": {"cell": {"a": 8.294, "b": 8.342, "c": 11.381, "alpha": 108.4, "beta": 91.21, "gamma": 116.24}, "sites": [["C", "2i", 0.0321, 0.4831, 0.1442], ["C", "2i", 0.0366, 0.4876, 0.28], ["C", "2i", 0.0763, 0.9922, 0.75], ["C", "2i", 0.1685, 0.0238, 0.8653], ["C", "2i", 0.1773, 0.4357, 0.0864], ["C", "2i", 0.1549, 0.9795, 0.6427], ["C", "2i", 0.2339, 0.5177, 0.4663], ["C", "2i", 0.2297, 0.5484, 0.344], ["C", "2i", 0.2725, 0.3767, 0.4611], ["C", "2i", 0.3053, 0.2887, 0.3337], ["C", "2i", 0.3094, 0.4227, 0.2634], ["C", "2i", 0.3303, 0.9992, 0.6518], ["C", "2i", 0.3445, 0.0447, 0.8728], ["C", "2i", 0.4121, 0.5284, 0.8141], ["C", "2i", 0.4251, 0.0323, 0.7665], ["H", "2i", -0.0098, 0.5867, 0.3356], ["H", "2i", 0.0559, 0.6547, 0.72], ["H", "2i", 0.1036, 0.6237, 0.9127], ["H", "2i", 0.0583, 0.6225, 0.1423], ["H", "2i", 0.0824, 0.9562, 0.5538], ["H", "2i", 0.1058, 0.0325, 0.9476], ["H", "2i", 0.133, 0.3535, -0.0144], ["H", "2i", 0.2057, 0.6021, 0.5491], ["H", "2i", 0.2847, 0.3296, 0.5378], ["H", "2i", 0.3061, 0.5665, 0.1021], ["H", "2i", 0.2705, 0.4158, 0.7917], ["H", "2i", 0.319, 0.6979, 0.3551], ["H", "2i", 0.3929, 0.9914, 0.569], ["H", "2i", 0.4347, 0.2828, 0.3393], ["H", "2i", 0.4176, 0.0707, 0.9626], ["H", "2i", 0.4157, 0.654, 0.7995], ["H", "2i", 0.4366, 0.9485, 0.2259], ["H", "2i", 0.469, 0.5705, 0.913], ["O", "2i", 0.1698, 0.9552, 0.3545], ["O", "2i", 0.1804, 0.9592, 0.1375], ["O", "2i", 0.2127, 0.317, 0.1399], ["O", "2i", 0.4938, 0.5513, 0.2676], ["S", "2i", 0.147, 0.0343, 0.2623]], "relaxed_in": "r²SCAN+rVV10", "starting_structure": "a measured one from the Crystallography Open Database"}, "ground_state": {"method": "r²SCAN+rVV10", "program": "our DFT code", "energy_above_hull_meV_per_atom": 213, "magnetic_order": "none"}, "notes_on_the_results": {"notes": ["What a shell has below the lowest energy that is counted, as in the 2s bands of N, O and F, is left out, so its count can be short. That limit may run through a band here, so the marks and centres of S 3p may depend on it.", "The remaining notes are on the crystal's structure and ground state.", "Its volume ends 7% smaller than in the measured structure from which it began. The calculation leaves out thermal and zero-point expansion."]}, "run_times": {"this_property": ["Our DFT code, r²SCAN+rVV10 single point with density of states (76 atoms, 48 k-points, 384-point k-mesh for the density of states): 5.0 min on 16 vCPUs (Intel Xeon)."]}}